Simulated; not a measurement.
{"formula": "Li8TaNb7O24", "space_group": "R3", "property": "point defect", "of": {"defect": "F on O's site", "site": ["O", "9b", 0.0225, 0.6721, 0.2174]}, "method": {"name": "r²SCAN supercell at one k-point, searched from several starting structures in PBEsol, relaxed in VASP, given its energies by single points in our DFT code, corrected for its size, and set against HSE06's band edges, with VASP's changes of energy in a larger supercell of 160 atoms", "program": "VASP 6.6.1 for the supercells' structures, with our DFT code for their energies, our DFT code for the band edges and the permittivity, and pydefect 0.10.1 for the correction", "known_error": "Twenty donors' levels were 0.15 eV from measured ones on average, but the seven deeper than 0.1 eV were 0.4 off and the worst 1.4; formation energies were 0.5 eV off for Schottky and Frenkel pairs, nearly all in halides, and a like calculation of neutral oxygen vacancies was 0.8 eV off; those tests had no larger supercell. All those tests but the oxygen vacancies' had VASP's energies for the supercells, and not our DFT code's. The cells weren't relaxed again in our DFT code, which would usually change the energies only slightly. A capture's relaxation and emission peak are more sensitive to that."}, "notes": ["But for a few atoms, the crystal's cell is nearly 4 copies of a smaller one. The smaller cell's bands and phonon branches are folded into this one's zone, so a gap may be direct, or a state or mode lie at Γ, only by that folding.", "The remaining notes are on the crystal's structure and ground state.", "In a wide-gap oxide of Ti, V, Nb, Ta, Mo or W, the gap in r²SCAN is typically 0 to 15% below the measured edge of absorption, by our tests."], "caution": "Some of these results are doubtful; see the notes after them.", "structure": {"cell": {"a": 10.274, "c": 13.874}, "sites": [["Li", "3a", 0, 0, 0], ["Li", "3a", 0, 0, 0.4978], ["Li", "9b", 0.0001, 0.4999, 0.4984], ["Li", "9b", 0.1666, 0.8326, 0.3323], ["Ta", "3a", 0, 0, 0.7836], ["Nb", "3a", 0, 0, 0.2802], ["Nb", "9b", 0.0021, 0.5017, 0.281], ["Nb", "9b", 0.1666, 0.8334, 0.1135], ["O", "9b", 0.0222, 0.1717, 0.2171], ["O", "9b", 0.022, 0.3508, 0.7168], ["O", "9b", 0.0225, 0.6721, 0.2174], ["O", "9b", 0.0237, 0.8515, 0.7173], ["O", "9b", 0.1494, 0.4777, 0.217], ["O", "9b", 0.1497, 0.6719, 0.7173], ["O", "9b", 0.1616, 0.0185, 0.8834], ["O", "9b", 0.1615, 0.1445, 0.3839]], "relaxed_in": "r²SCAN", "starting_structure": "an ordered model of a disordered alloy, made by putting other elements into a structure from the Materials Project or the Crystallography Open Database and relaxing it with the learned potential PET-OMat"}, "values": {"host_band_gap_eV": 5.04, "stable_charges": [1, 0], "further_charges_may_be_stable": true, "transition_levels": [{"charges": "+1/0", "above_valence_band_eV": 4.34, "below_conduction_band_eV": 0.69, "kind": "electron localised at the defect"}], "formation_energy_with_fermi_level_at_valence_band_top_eV": {"+1": -3.53, "0": 0.82}, "formation_energy_with_fermi_level_in_mid_gap_eV": -1.01, "growth_for_these_energies": {"favours_the_defect": "most", "chemical_potentials_from_elements_at_0_K_eV": {"F": -4.33, "O": -3.55}, "in_equilibrium_with": ["solid LiTaO₃ from the Materials Project", "solid LiF from the Materials Project", "solid LiNb₃O₈ from the Materials Project", "solid LiNbO₂ from the Materials Project"]}, "unpaired_electrons": {"+1": 0, "0": 1}}, "ground_state": {"method": "r²SCAN", "program": "our DFT code", "energy_above_hull_meV_per_atom": 0, "magnetic_order": "none"}, "notes_on_the_results": {"notes": ["Charges from +1 to −1 were calculated, in a supercell of 80 atoms whose images lie 10.3 Å apart. There, at one mean-value k-point, away from Γ, VASP relaxed 35 defect structures with PBEsol, and then, with r²SCAN, the best at each charge that the defect held. A relaxation stops, often at its first step in the second functional, once it is predicted to gain under 4 meV more in the first or 8 meV in the second, and that gain is counted. One that runs out of steps may have up to 50 meV left. The size correction (after Kumagai and Oba) uses a static permittivity of 25 to 40 by axis. Each of three sites of O had its own search through the charges. The numbers here are for the site O3, on which the defect costs least in r²SCAN, to within 0.05 eV, at a charge of 0. Of the eight sites that O has, only three were calculated.", "Aligned by the mean electrostatic potential, HSE06's valence-band top lies 0.72 eV below r²SCAN's, and its conduction-band bottom 0.37 eV above r²SCAN's, whose gap is 3.95 eV with the supercell's settings. These values leave out spin–orbit coupling, which narrows the ground state's gap by 0.05 eV. Unless it is said below, a deep level stays put while those edges move, so its depth changes by that edge's shift.", "The formation energies and levels are from single points in our DFT code with r²SCAN, at the same k-point, on the structures that VASP relaxed: the perfect cell's and the defect's at charges of +1 and 0, and also as the trapped electron distorts it. The elements' energies are our DFT code's too, as the chemical potentials are. The structures, the spins, the orbitals that decide which states count, the changes in the larger supercell and the relaxation that follows a capture are VASP's. So are r²SCAN's own gap and band edges above, and the energy by which the perfect crystal traps a carrier, which therefore compares only roughly with the energies here. Any other structure's energy is VASP's, plus the two codes' difference at the nearest of those charges.", "With r²SCAN, VASP also relaxed the states that are stable or nearly so in a larger supercell, of 160 atoms whose images lie 12.7 Å apart, and corrected them likewise. That changed their energies by +0.03 eV at +1 and +0.01 eV at 0 with the electron trapped. The results include those changes, while the structures, the relaxation that follows a capture and any other state's energy are the first cell's. Counting from the valence-band top, the first cell alone gave (+1/0) at 4.37 eV.", "At the level (+1/0) the electron is localised on a single Nb (one with 1 F and 5 O neighbours). Its energy is taken from the orbital that it fills, in the distorted cell with that orbital empty, since r²SCAN would spread it out, and moves with the conduction-band bottom from r²SCAN to HSE06. It isn't known whether the defect can turn negative, since no starting structure put a second electron into the first one's distortion.", "At a charge of +1, it has 2 Li at 2.04 to 2.32 Å and 2 Nb at 2.14 to 2.26 Å, where O had 2 Nb at 1.88 to 2.14 Å and 2 Li at 2.05 to 2.24 Å. At a charge of 0 the defect has the localised electron. 65% of its orbital is on one Nb, with 11% on another Nb nearby. The first Nb's 5 bonds to O, of 1.88 to 2.11 Å, lengthen by between 0.00 and 0.11 Å, and its bond to F, of 2.14 Å, hardly changes.", "No figures are given for its capture of a hole at a charge of 0, since the larger supercell changed the energies of the two charges, but the atoms' relaxation between them was calculated only in the smaller one.", "At a charge of −1 the extra electrons spread widely from each of the search's usual starting structures that settled in PBEsol, whose conduction band lies too low. So four distorted starting structures were relaxed again at a k-point where that band lies 0.19 eV higher. None gave a settled structure with those electrons localised in the gap. A DX centre isn't ruled out.", "The levels on the other sites are only for information, and are from r²SCAN's energies in the first supercell, counted from HSE06's valence-band top. On O6 it costs 0.02 eV more in mid-gap, and has (+1/0) at 4.35 eV. On O7 it costs 0.03 eV more in mid-gap, and has (+1/0) at 4.38 eV.", "By this method an electron also traps itself in the perfect crystal, by 0.40 eV, so no more than the rest of its depth binds it to the defect.", "F₂ and O₂ are taken as no richer than at 1000 K and 1 bar, and all else is at 0 K. With the Fermi level less than 3.53 eV above the valence-band top its energy is below zero, so it would form until it had pushed the Fermi level back.", "Only the nearest neighbours are listed, so longer bonds may be left out. An element's sites are numbered in the order in which the structure lists them. In such a compound of Nb and Ta, HSE06's gap may be too wide as well as too narrow, and the levels' depths err with it. The edges' error also passes into the formation energies of charged states, and of those with a shallow or localised carrier."]}, "run_times": {"this_property": ["Our DFT code, HSE06 single point with band energies (40 atoms, 3×3×3 k-mesh, bands at 6 k-points): 4.4 min on 16 vCPUs (AMD EPYC).", "Our DFT code, r²SCAN single point with band energies (40 atoms, 54 k-points, bands at 4 k-points): 17 s on 16 vCPUs (AMD EPYC).", "Our DFT code, r²SCAN single point with band energies (40 atoms, 54 k-points, bands at 12 k-points): 92 s on 4 vCPUs (Intel Xeon).", "Our DFT code, r²SCAN DFPT Γ-point phonons, permittivity and Born charges with their ground state (40 atoms, 3×3×3 k-mesh, further k-points of its own for the field's response): 2.0 min on 16 vCPUs (AMD EPYC).", "pydefect, finite-size charge corrections, 46 runs: 1 to 5 s each on 4 vCPUs (AMD EPYC), summing to 1.8 min.", "Our DFT code, r²SCAN single point, 4 runs (80 atoms, 1 k-point): from 12 s (charged cell) to 1.7 min (spin-polarised) on 4 vCPUs (Intel Xeon), summing to 2.7 min.", "Its runs, timed or not, include those on the perfect crystal, and any on an element, but not those behind its hull of competing phases."]}}